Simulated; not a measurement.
{"formula": "TiTaInC", "space_group": "P-6m2", "property": "plasma frequency and Fermi velocity", "method": {"name": "r²SCAN", "program": "The DFT code and BoltzTraP2 26.3.1", "known_error": "In our tests on 28 metals, its plasma frequencies missed the measured ones by 13% in the median and were mostly too high, most of all in the magnets Fe and FeSn, at 1.7 and 2.6 times the measured."}, "notes": ["BoltzTraP2 interpolated the bands from 340 irreducible k-points. The sums over the Fermi surface are at 300 K, without spin–orbit coupling. The plasma frequency is Drude's, unscreened. All electrons are taken to have one mean free path λ, which isn't calculated. Correlations that make electrons heavier are left out."], "structure": {"cell": {"a": 3.118, "c": 14.391}, "sites": [["Ti", "2g", 0, 0, 0.3327], ["Ta", "2h", "1/3", "2/3", 0.1687], ["In", "1a", 0, 0, 0], ["In", "1d", "1/3", "2/3", 0.5], ["C", "2i", "2/3", "1/3", 0.2557]], "relaxed_in": "r²SCAN", "starting_structure": "a calculated one from the Open Quantum Materials Database"}, "values": {"plasma_frequency_eV": 3.1, "rms_fermi_velocity_1e5_m_per_s": 3.97, "resistivity_times_mean_free_path_1e-16_ohm_m2": 22.7, "lowest_plasma_frequency_eV": 2.4, "highest_plasma_frequency_eV": 3.39, "resistivity_times_mean_free_path_along_best_axis_1e-16_ohm_m2": 20.2, "resistivity_times_mean_free_path_along_worst_axis_1e-16_ohm_m2": 30.3}, "ground_state": {"method": "r²SCAN", "program": "dft", "energy_above_hull_meV_per_atom": 0, "magnetic_order": "none"}, "notes_on_the_results": {"notes": ["The plasma frequency is 3.39 eV in the ab plane and 2.40 along c, with a root mean square of 3.10. On their own k-mesh, these sums have 0.35 states per eV and atom at the Fermi level.", "The resistivity times λ is 20.2 × 10⁻¹⁶ Ω m² in the ab plane and 30.3 along c, with a harmonic mean of 22.7."]}, "run_times": {"this_property": ["r²SCAN single point with band energies, 2 runs (8 atoms, 507 k-points): 18 s (bands at 81 k-points) and 25 s (bands at 144 k-points) on 4 vCPUs (AMD EPYC).", "r²SCAN single point with band energies, 3 runs (8 atoms, 507 k-points): from 13 s (bands at 340 k-points) to 19 s (bands at 320 k-points) on 16 vCPUs (AMD EPYC), summing to 48 s.", "BoltzTraP2, band interpolation and Boltzmann transport, 3 runs (8 atoms, 6 bands): from 5 s (144 irreducible k-points) to 7 s (340 irreducible k-points) on 4 vCPUs (AMD EPYC), summing to 18 s.", "Together these used 17 vCPU-minutes."]}}